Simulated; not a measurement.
{"formula": "Sr2Rh4Sb3", "space_group": "Cmce", "property": "Mössbauer parameters", "of": {"nucleus": "121Sb"}, "method": {"name": "r²SCAN", "program": "dft", "known_error": "In our tests its isomer shifts missed 16 measured ones by 0.5 mm/s on average, and its quadrupole couplings missed 83 measured ones of various elements, three of them Sb's, by 10% in the median."}, "notes": ["The parameters are for atoms at rest. Velocities are for the γ ray of 37.13 keV. The coupling is eQVzz, for the ground level's tabulated quadrupole moment Q of −543 mb (Stone, IAEA, INDC(NDS)-0833, 2021). A site's number counts its element's sites in the structure's order.", "The isomer shift is against InSb, from the density at the nucleus by a straight line that is fitted to the measured shifts of 16 sites. In our tests that line put InSb itself at +0.47 mm/s, and not at zero. How well it ranks similar crystals hasn't been tested.", "Spin–orbit coupling is left out, which can move the gradients at and beside Sb. In our tests it moved some heavy elements' by next to nothing, and Bi's in Bi₂Se₃ by over half."], "structure": {"cell": {"a": 6.21, "b": 15.984, "c": 7.503}, "sites": [["Sr", "8f", 0, 0.1004, 0.4166], ["Rh", "8e", 0.25, 0.4266, 0.25], ["Rh", "8f", 0, 0.1764, 0.0137], ["Sb", "4a", 0, 0, 0], ["Sb", "8e", 0.25, 0.2631, 0.25]], "relaxed_in": "r²SCAN", "starting_structure": "a calculated one from the Alexandria database"}, "values": {"sites": {"Sb1": {"isomer_shift_mm_per_s": 2.41, "quadrupole_coupling_mm_per_s": -3.86, "Vzz_1e21_V_per_m2": 8.81, "asymmetry": 0.36, "Vzz_axis": "at 78° to its shortest bond (to Rh)"}, "Sb2": {"isomer_shift_mm_per_s": 0.97, "quadrupole_coupling_mm_per_s": -8.27, "Vzz_1e21_V_per_m2": 18.9, "asymmetry": 0.68, "Vzz_axis": "along a"}}, "mean_isomer_shift_mm_per_s": 1.45}, "ground_state": {"method": "r²SCAN", "program": "dft", "energy_above_hull_meV_per_atom": 71, "magnetic_order": "none"}, "notes_on_the_results": {"notes": ["By Löwdin's projections, Sb1's valence shell holds 1.42 s and 3.44 p electrons, of which the p orbital along the axis of Vzz holds 1.12 electrons, and the two across it 1.16 each on average; Sb2's valence shell holds 1.50 s and 3.26 p electrons, of which the p orbital along the axis of Vzz holds 0.97 electrons, and the two across it 1.15 each on average. These counts move charge from anions to cations, so they compare only between sites with like neighbours, and to about 0.03 electron. In our tests an imbalance of under 0.2 electron followed the gradient poorly. In a few test crystals an s electron was worth about −19 mm/s of shift, and a p electron +1."]}, "run_times": {"this_property": ["r²SCAN single point with electric field gradients, 2 runs (18 atoms): 30 s (480 k-points) and 33 s (240 k-points) on 16 vCPUs (Intel Xeon).", "r²SCAN single point (18 atoms, 240 k-points): 56 s on 16 vCPUs (Intel Xeon).", "Together these used 32 vCPU-minutes."]}}